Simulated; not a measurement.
{"formula": "Sr3Ti2O7", "space_group": "I4/mmm", "property": "point defect", "of": {"defect": "interstitial Sr"}, "method": {"name": "r²SCAN supercell at one k-point, searched from several starting structures in PBEsol, corrected for its size, and set against HSE06's band edges, with the energies of the states that are stable or nearly so from a larger supercell of 240 atoms", "program": "VASP 6.6.1, with our DFT code for the band edges and the permittivity, and pydefect 0.10.1 for the correction", "known_error": "This sort of defect wasn't checked systematically, but donors' levels deeper than 0.1 eV were 0.4 eV from measured ones on average, and anion vacancies' 0.6 eV; formation energies were 0.5 eV off for Schottky and Frenkel pairs, nearly all in halides, and a like calculation of neutral oxygen vacancies was 0.8 eV off; those tests had no larger supercell."}, "notes": ["Charges from +2 to 0 were calculated, in a supercell of 108 atoms whose images lie 11.7 Å apart. There, at one mean-value k-point, away from Γ, VASP relaxed 15 defect structures with PBEsol, and then, with r²SCAN, the best at each charge that the defect held. A relaxation stops, often at its first step in the second functional, once it is predicted to gain under 4 meV more in the first or 8 meV in the second, and that gain is counted. One that runs out of steps may have up to 50 meV left. The size correction (after Kumagai and Oba) uses a static permittivity of 28 to 183 by axis.", "Only its likeliest places were calculated, so a lower one may have been missed. Only the nearest neighbours are listed, so longer bonds may be left out. In such a compound of Ti, HSE06's gap may be too wide as well as too narrow, and the levels' depths err with it. The edges' error also passes into the formation energies of charged states, and of those with a shallow or localised carrier.", "The remaining notes are on the crystal's structure and ground state.", "The gap in r²SCAN is typically 20 to 30% too narrow, by our tests."], "caution": "Some of these results are doubtful; see the notes after them.", "values": {"host_band_gap_eV": 3.44, "stable_charges": [2, 1, 0], "further_charges_may_be_stable": true, "transition_levels": [{"charges": "+2/+1", "above_valence_band_eV": 3.43, "below_conduction_band_eV": 0.0, "kind": "shallow donor"}, {"charges": "+1/0", "above_valence_band_eV": 3.44, "below_conduction_band_eV": 0.0, "kind": "shallow donor"}], "formation_energy_with_fermi_level_at_valence_band_top_eV": {"+2": -3.04, "+1": 0.39, "0": 3.83}, "formation_energy_with_fermi_level_in_mid_gap_eV": 0.4, "growth_for_these_energies": {"favours_the_defect": "most", "chemical_potentials_from_elements_at_0_K_eV": {"Sr": -0.61}, "in_equilibrium_with": ["solid Sr₂TiO₄ from the Materials Project", "solid Ti₂O from the Materials Project"]}, "opposite_growth": {"chemical_potentials_from_elements_at_0_K_eV": {"Sr": -5.08}, "in_equilibrium_with": ["O₂ gas at 1000 K and 1 bar", "solid Sr₄Ti₃O₁₀ from the Materials Project"], "adds_to_formation_energy_eV": 4.48}}, "structure": {"cell": {"a": 3.902, "c": 20.343}, "sites": [["Sr", "2a", 0, 0, 0], ["Sr", "4e", 0, 0, 0.1843], ["Ti", "4e", 0, 0, 0.4024], ["O", "2b", 0, 0, 0.5], ["O", "4e", 0, 0, 0.3064], ["O", "8g", 0, 0.5, 0.0961]], "relaxed_in": "r²SCAN", "starting_structure": "a measured one from the Crystallography Open Database"}, "ground_state": {"method": "r²SCAN", "program": "our DFT code", "energy_above_hull_meV_per_atom": 0, "magnetic_order": "none"}, "notes_on_the_results": {"notes": ["Aligned by the mean electrostatic potential, HSE06's valence-band top lies 0.71 eV below r²SCAN's, and its conduction-band bottom 0.41 eV above r²SCAN's, whose gap is 2.33 eV with the supercell's settings. Unless it is said below, a deep level stays put while those edges move, so its depth changes by that edge's shift.", "With r²SCAN, VASP also relaxed the states that are stable or nearly so in a larger supercell, of 240 atoms whose images lie 15.3 Å apart, and corrected them likewise. That changed their energies by +0.01 eV at +2. The results include those changes, while the structures and any other state's energy are the first cell's. Counting from the valence-band top, the first cell alone gave (+2/+1) shallow, under 0.01 eV from the conduction-band bottom by a hydrogen-like model; (+1/0) shallow, under 0.01 eV from the conduction-band bottom by a hydrogen-like model.", "The level (+2/+1) is shallow: no deeper state of its electron was found by a search that began in PBEsol, and a hydrogen-like model with a calculated band mass of 0.66 free-electron masses binds it by under 0.01 eV. The level (+1/0) is shallow: no deeper state of its electron was found by a search that began in PBEsol, and a hydrogen-like model with a calculated band mass of 0.66 free-electron masses binds it by under 0.01 eV.", "At a charge of +2, it has 6 O at 2.39 to 2.70 Å and 4 Sr at 2.80 Å.", "From its element at 0 K, whatever else that would form, it costs 0.61 eV less.", "No run was made at a negative charge, since the search stops where PBEsol shows no level of the defect's own for more electrons, so such a state isn't ruled out.", "O₂ is taken as no richer than at 1000 K and 1 bar, and all else is at 0 K. With the Fermi level less than 1.52 eV above the valence-band top its energy is below zero, so it would form until it had pushed the Fermi level back."]}, "run_times": {"this_property": ["Our DFT code, r²SCAN single point (12 atoms, 64 k-points): 7 s on 4 vCPUs (AMD EPYC).", "Our DFT code, HSE06 single point with band energies (12 atoms, 64 k-points, bands at 4 k-points): 12 min on 16 vCPUs (AMD EPYC).", "Our DFT code, r²SCAN single point with band energies (12 atoms, 144 k-points, bands at 4 k-points): 9 s on 4 vCPUs (AMD EPYC).", "Our DFT code, r²SCAN DFPT Γ-point phonons, permittivity and Born charges with their ground state (12 atoms, 100 k-points, further k-points of its own for the field's response): 16 s on 16 vCPUs (AMD EPYC).", "pydefect, finite-size charge corrections, 12 runs: 2 to 5 s each on 4 vCPUs, summing to 34 s.", "Its runs, timed or not, include those on the perfect crystal, and any on an element, but not those behind its hull of competing phases."]}}